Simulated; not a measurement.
{"formula": "Sr7Hf(BO3)6", "space_group": "R-3", "property": "lattice thermal conductivity", "of": {"temperature_K": 600}, "method": {"name": "the phonons' Boltzmann equation with three-phonon, four-phonon and isotope scattering, and wave-like tunnelling between branches, on forces from r²SCAN", "program": "The DFT code, phono3py 4.13 and FourPhonon 1.3, with our own scripts for the force constants", "known_error": "In our tests near 300 K, some in PBEsol, crystals that were too anharmonic for this method or had imaginary modes came out at 0.3 to 4 times the measured value."}, "notes": ["The crystal is taken as perfectly ordered, and any mixing of its elements on one kind of site, as in a solid solution, would usually lower the conductivity, and greatly if their masses differ widely.", "An element's sites are numbered in the order in which the structure lists them.", "Wavevectors q are in the reciprocal axes of the conventional cell.", "The values leave out spin–orbit coupling.", "The remaining notes are on the crystal's structure and ground state.", "The gap in r²SCAN is typically 20 to 30% too narrow, by our tests."], "caution": "Some of these results are doubtful; see the notes after them.", "values": {"conductivity_W_per_m_K": null}, "structure": {"cell": {"a": 12.497, "c": 9.413}, "sites": [["Sr", "3a", 0, 0, 0], ["Sr", "18f", 0.0406, 0.4628, 0.316], ["Hf", "3b", 0, 0, 0.5], ["B", "18f", 0.0553, 0.1988, 0.2429], ["O", "18f", 0.0067, 0.7428, 0.7992], ["O", "18f", 0.0399, 0.1561, 0.3844], ["O", "18f", 0.0475, 0.8669, 0.1581]], "relaxed_in": "r²SCAN", "starting_structure": "a calculated one from the Materials Cloud three-dimensional crystals database, as copied in the data set Massive Atomic Diversity"}, "ground_state": {"method": "r²SCAN", "program": "dft", "energy_above_hull_meV_per_atom": 0, "magnetic_order": "none"}, "notes_on_the_results": {"notes": ["The conductivity isn't settled, since at 600 K the calculated widths of its phonons are on average 11.4% of their frequencies, and we trust this perturbation theory only up to 8%. Without four-phonon scattering, whose calculated rates are unsure once they are so high, the mean width would be 7.1%. The fitted force constants give no imaginary phonon.", "The solution itself came to 0.86 W/(m K), as a mean over directions. That and the figures below may be far off, and count as no values. In our tests, crystals that were too anharmonic mostly came out at 0.4 to 0.9 times their measured conductivities, but CuI at 4 times. The force constants were fitted to the forces in 48 randomly displaced supercells, with Born charges found by perturbation theory with r²SCAN.", "By direction, the solution came to 0.79 W/(m K) in the plane of a and b, and 1.00 along c.", "The heat capacity is 2.71 MJ/(m³ K). In displacements as large as classical thermal motion's, the cubic forces are 20% of the harmonic ones. The strongest bonds set that figure, which says little of a loosely held atom. Over all the modes, most of which carry little heat, the phonons' widths are on average 11.4% of their frequencies, and would be 7.1% without four-phonon scattering. Four-phonon collisions make 33% of the scattering of those that carry the heat.", "Half of the heat is carried by phonons below 37 cm⁻¹, and nine tenths below 196, in a spectrum that reaches 1388 and whose widest gap runs from 970 to 1155. Half is carried by free paths of over 2.9 nm, in modes that hold 0.34% of the heat capacity. Half is carried by phonons that are faster than 2.4 km/s, and half by those that live longer than 1.4 ps. These medians follow whichever modes still carry the heat, so more scattering can raise them.", "By frequency, in steps of 50 cm⁻¹ from zero, the shares of the heat are 60, 19, 7, 4, 2, 2 and 2%, with 4% above 350. By branch, counted from the lowest at each wavevector, the first 6 carry 29, 31, 6, 1, 3 and 2%, and the other 90 together 27%.", "These are the 8 modes with the largest shares of the heat on this mesh of 135 wavevectors, each with its number of equivalent wavevectors, its frequency, speed and lifetime, and their joint share: branch 2 at q = (1/3, 0, 0), ×6, 32 cm⁻¹, 3.0 km/s, 4.3 ps, 13.2%; branch 1 at q = (1/3, 0, 0), ×6, 28 cm⁻¹, 2.7 km/s, 4.2 ps, 9.9%; branch 1 at q = (0, 1/3, 1/5), ×6, 32 cm⁻¹, 2.4 km/s, 3.8 ps, 5.7%; branch 1 at q = (0, 0, 1/5), ×2, 22 cm⁻¹, 3.0 km/s, 8.1 ps, 5.3%; branch 2 at q = (0, 0, 1/5), ×2, 22 cm⁻¹, 3.0 km/s, 8.1 ps, 5.3%; branch 2 at q = (0, 1/3, 1/5), ×6, 35 cm⁻¹, 2.5 km/s, 3.2 ps, 5.2%; branch 1 at q = (1/3, 0, 1/5), ×6, 36 cm⁻¹, 2.6 km/s, 2.0 ps, 3.6%; branch 2 at q = (1/3, 0, 1/5), ×6, 38 cm⁻¹, 2.7 km/s, 0.98 ps, 1.9%. The modes nearest Γ also stand for the longer waves that the mesh misses, so their shares, and those of the lowest frequencies, depend on the mesh. The four-phonon rates are sampled at random, so the lifetime and share of a mode that is scattered mostly that way can be far off.", "It would be 18% higher without four-phonon scattering, the same with one isotope of each element, and the same by relaxation times. Tunnelling between modes gives 69% of it, or 0.60 W/(m K), which is left out of the shares of the heat above. Our own correction for the longest sound waves, which phono3py's mesh samples poorly, gives 6% of the conductivity. In grains of 100 nm, whose walls scatter every phonon, it is 0.84 W/(m K), or 98% as much. Of the heat in those grains, tunnelling aside, half is carried below 42 cm⁻¹ and nine tenths below 224, and the lowest three branches carry 64%. With the bulk crystal's tunnelling, the conductivity within such a grain is 0.77 W/(m K) along a, 0.77 along b and 0.97 along c. Tunnelling isn't calculated again for the mean values without four-phonon scattering, with one isotope of each element and in grains, but is held at 0.60 W/(m K).", "By the fitted force constants, the lowest optical mode at Γ is 56 cm⁻¹, with 63% of its kinetic energy on Sr (63% on Sr2) and 36% on O (19% on O1 and 13% on O3); and the lowest mode of the waves that double the cell, at q = (1/2, 0, 1/2), is 51 cm⁻¹, with 51% of its kinetic energy on Sr (51% on Sr2), 27% on Hf and 19% on O (11% on O2).", "At 600 K its phonons are strongly damped. Heat then also shifts their frequencies, which is left out, and can change the value by a third or more.", "A separate calculation of its harmonic spectrum, by frozen waves, found no imaginary mode at its own wavevectors."]}, "run_times": {"this_property": ["Drawing of randomly displaced supercells: 3 s on 4 vCPUs (Intel Xeon).", "r²SCAN single point, 52 runs: from 11 s (96 atoms, 2 k-points) to 64 s (160 atoms, 2×2×2 k-mesh) on 16 vCPUs (AMD EPYC), summing to 20 min.", "r²SCAN DFPT permittivity and Born charges with their ground state (32 atoms, 3×3×3 k-mesh, further k-points of its own for the field's response): 23 s on 16 vCPUs (AMD EPYC).", "phono3py and FourPhonon, phonon Boltzmann transport with three-phonon scattering and randomly sampled four-phonon processes, after a fit of force constants to given forces (32 atoms, 135 three-phonon q-points): 6.2 min on 16 vCPUs (AMD EPYC).", "Together these used 7.2 vCPU-hours."]}}